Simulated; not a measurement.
{"formula": "Bi2SiO5", "space_group": "Cmc2_1", "property": "lattice thermal conductivity", "of": {"temperature_K": 300}, "method": {"name": "the phonons' Boltzmann equation with three-phonon, four-phonon and isotope scattering, and wave-like tunnelling between branches, on forces from r²SCAN", "program": "The DFT code, phono3py 4.13 and FourPhonon 1.3, with our own scripts for the force constants", "known_error": "In our test of r²SCAN near 300 K on 7 crystals with such strongly damped phonons, it was typically a factor of 1.4 from the measured value, and mostly too low."}, "notes": ["The crystal is taken as perfectly ordered, and any mixing of its elements on one kind of site, as in a solid solution, would usually lower the conductivity, and greatly if their masses differ widely.", "The conductivity is a mean over directions, for the perfect lattice as it is at 0 K, whether or not that survives to this temperature.", "The force constants were fitted to the forces in 86 randomly displaced supercells, with Born charges found by perturbation theory with r²SCAN.", "The strongest bonds set the cubic forces' share, which says little of a loosely held atom.", "The carriers' medians are weighted by the heat that each mode carries, and that of the free path needn't be the product of the other two. These medians follow whichever modes still carry the heat, so more scattering can raise them.", "The carriers' speed along a direction is only its part that way, and the figures that name no direction are of the mean.", "Branches are counted from the lowest at each wavevector.", "The phonons' mesh has 486 wavevectors, and a listed mode's share of the heat is that of all its equivalent wavevectors together. The modes nearest Γ also stand for the longer waves that the mesh misses, so their shares, and those of the lowest frequencies, depend on the mesh. The four-phonon rates are sampled at random, so the lifetime and share of a mode that is scattered mostly that way can be far off.", "Tunnelling between branches is in the conductivity, and is left out of the shares of the heat and of the medians. Tunnelling isn't calculated again for any figure in grains, with one isotope or without four-phonon scattering.", "The grains' walls are taken to scatter every phonon.", "Wavevectors q are in the reciprocal axes of the conventional cell.", "The vibrations are calculated without spin–orbit coupling, which can shift them with such heavy atoms.", "The remaining notes are on the crystal's structure and ground state.", "With spin–orbit coupling a gap in r²SCAN is usually too narrow, so it needn't be nearer the real one than the gap without."], "caution": "Some of these results are doubtful; see the notes after them.", "structure": {"cell": {"a": 15.232, "b": 5.491, "c": 5.341}, "sites": [["Bi", "8b", 0.1654, 0.2186, 0], ["Si", "4a", 0, 0.3224, 0.4383], ["O", "4a", 0, 0.4777, 0.7037], ["O", "8b", 0.0909, 0.1742, 0.418], ["O", "8b", 0.2512, 0.4865, 0.2249]], "relaxed_in": "r²SCAN", "starting_structure": "a calculated one from the Materials Project"}, "values": {"conductivity_W_per_m_K": 2.0, "conductivity_by_axis_W_per_m_K": {"a": 1.1, "b": 1.7, "c": 3.2}, "isotopically_pure_conductivity_W_per_m_K": 2.0, "conductivity_in_100_nm_grains_W_per_m_K": 1.8, "lattice_thermal_diffusivity_mm2_per_s": 0.88, "isochoric_heat_capacity_MJ_per_m3_K": 2.24, "heat_carriers": {"median_free_path_nm": 4.1, "median_speed_km_per_s": 2.4, "median_lifetime_ps": 1.1, "percent_of_heat_capacity_that_carries_half_the_heat": 3.0}, "heat_carriers_along_the_best_direction": {"median_speed_km_per_s": 2.6, "median_lifetime_ps": 0.88, "percent_of_heat_capacity_that_carries_half_the_heat": 2.2}, "heat_carriers_along_the_worst_direction": {"median_speed_km_per_s": 1.3, "median_lifetime_ps": 7.0, "percent_of_heat_capacity_that_carries_half_the_heat": 0.24}, "frequency_below_which_heat_is_carried_cm-1": {"50%": 112, "90%": 447}, "percent_of_heat_by_frequency_cm-1": {"0 to 100": 49, "100 to 200": 13, "200 to 300": 17, "300 to 400": 8, "400 to 500": 4, "500 to 600": 4, "over 600": 5}, "percent_of_heat_by_branch": {"1": 11, "2": 16, "3": 16, "4": 2, "5": 1, "6": 1, "7 to 48": 53}, "modes_that_carry_the_most_heat": [{"branch": 3, "at": "q = (0, 1/9, 0)", "equivalent_wavevectors": 2, "frequency_cm-1": 30, "speed_km_per_s": 4.1, "lifetime_ps": 18, "percent_of_heat": 2.6}, {"branch": 3, "at": "q = (0, 0, 1/9)", "equivalent_wavevectors": 2, "frequency_cm-1": 33, "speed_km_per_s": 4.2, "lifetime_ps": 15, "percent_of_heat": 2.5}, {"branch": 2, "at": "q = (1/3, 0, 1/9)", "equivalent_wavevectors": 4, "frequency_cm-1": 26, "speed_km_per_s": 2.4, "lifetime_ps": 27, "percent_of_heat": 2.4}, {"branch": 1, "at": "q = (0, 1/9, 0)", "equivalent_wavevectors": 2, "frequency_cm-1": 17, "speed_km_per_s": 2.4, "lifetime_ps": 47, "percent_of_heat": 2.4}, {"branch": 3, "at": "q = (0, 1/9, 1/9)", "equivalent_wavevectors": 4, "frequency_cm-1": 44, "speed_km_per_s": 3.9, "lifetime_ps": 9.7, "percent_of_heat": 2.3}, {"branch": 3, "at": "q = (1/3, 0, 0)", "equivalent_wavevectors": 2, "frequency_cm-1": 29, "speed_km_per_s": 3.8, "lifetime_ps": 15, "percent_of_heat": 2.2}, {"branch": 2, "at": "q = (0, 0, 1/9)", "equivalent_wavevectors": 2, "frequency_cm-1": 17, "speed_km_per_s": 2.4, "lifetime_ps": 30, "percent_of_heat": 1.5}, {"branch": 2, "at": "q = (0, 1/9, 1/9)", "equivalent_wavevectors": 4, "frequency_cm-1": 25, "speed_km_per_s": 2.1, "lifetime_ps": 22, "percent_of_heat": 1.5}], "heat_capacity_weighted_anharmonic_linewidth_percent_of_frequency": 4.2, "cubic_forces_at_classical_thermal_displacements_percent_of_harmonic": 14, "four_phonon_percent_of_heat_carrying_phonons_scattering": 20, "tunnelling_percent_of_conductivity": 23}, "ground_state": {"method": "r²SCAN", "program": "dft", "energy_above_hull_meV_per_atom": 11, "magnetic_order": "none"}, "notes_on_the_results": {"notes": ["The conductivity would be 21% higher without four-phonon scattering, and 1% lower in the relaxation-time approximation.", "Our own correction for the longest sound waves, which phono3py's mesh samples poorly, gives 8% of the conductivity.", "At 300 K its phonons are strongly damped. Heat then also shifts their frequencies, which is left out, and can change the value by a third or more.", "A separate calculation of its harmonic spectrum, by frozen waves, found no imaginary mode at its own wavevectors.", "The remaining notes are on the crystal's structure and ground state.", "Without spin–orbit coupling, a wide gap in r²SCAN of an oxide of Bi is typically within about 10% of the measured edge of absorption."]}, "run_times": {"this_property": ["Drawing of randomly displaced supercells: 2 s on 4 vCPUs (Intel Xeon).", "r²SCAN single point, 54 runs: from 9 s (48 atoms, 9 k-points) to 29 s (80 atoms, 2×2×2 k-mesh) on 16 vCPUs, summing to 16 min.", "r²SCAN single point, 36 runs: from 20 s (48 atoms, 4 k-points) to 36 s (80 atoms, 2 k-points) on 4 vCPUs (AMD EPYC), summing to 18 min.", "r²SCAN DFPT permittivity and Born charges with their ground state (16 atoms, 36 k-points, 192-point k-mesh for the field's response in a reduced basis): 3.2 min on 16 vCPUs (AMD EPYC).", "phono3py and FourPhonon, phonon Boltzmann transport with three-phonon scattering and randomly sampled four-phonon processes, after a fit of force constants to given forces (16 atoms, 486 three-phonon q-points): 4.6 min on 16 vCPUs (AMD EPYC).", "Together these used 7.5 vCPU-hours."]}}